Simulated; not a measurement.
{"formula": "GeSi", "crystal": "ordered SiGe", "space_group": "F-43m", "property": "how much a point defect lowers the lattice thermal conductivity", "of": {"defect": "P on Ge's site", "site": "4a (0, 0, 0)", "charge": 1, "unpaired_electrons": 0, "guest's_distance_from_that_site_in_r²SCAN_Å": 0.0, "masses_amu": {"P": 31.0, "Ge": 72.6}, "1e20_per_cm3_as_percent_of_the_atoms": 0.21}, "series": ["Defects on Ge's site in ordered SiGe, at a charge of +1, as scatterers of heat", "P on Ge's site in ordered SiGe, at each charge, as a scatterer of heat", "P on Ge's site in different crystals, at a charge of +1, as a scatterer of heat"], "method": {"programs": "VASP 6.6.1 for the forces, phono3py 4.13 for three-phonon scattering and the Boltzmann equation, FourPhonon 1.3 for four-phonon scattering, and our own scripts for the sum over the three lowest branches, isotope scattering (by Tamura's formula), relaxations, force constants and T-matrix", "steps": ["The defect's spin and starting structure were taken from a separate search of ours in VASP, among several structures. By that search's energies in r²SCAN, set against HSE06's band edges, this is its stable charge for Fermi levels from 0 to 1.04 eV above the valence-band top, in a gap of 1.09 eV.", "It was relaxed in r²SCAN in supercells of 64 and 216 sites, and from r²SCAN's structure in HSE06 and in PBEsol in 64, each at that method's own lattice constants, in a uniform background charge. Since one k-point can distort a defect in the small supercell, r²SCAN relaxed it there with 4 symmetric ones, and the force that one alone then leaves was taken out of the other two methods' relaxations. Its distances and stretching constants are given for the large supercell in r²SCAN, and for the small one in the other two.", "In each of those, force constants were calculated for the guest and its first neighbours, and for any far-moved or spin-bearing atoms and their neighbours, by moves of ±0.02 Å, with symmetry used for equivalent atoms. In r²SCAN's small supercell that was done for the nearest 17 atoms, out to about the second neighbours, and every method takes the outer ones' part from there. HSE06 and PBEsol take the change from the small supercell to the large one from r²SCAN. Further out, to about 11 Å, the change in the force constants comes from the defect's strain and the pure crystal's third-order constants.", "Each phonon's rate of scattering is the T-matrix's, which holds to all orders for one defect in an endless crystal (after Mingo and others, 2010). It's averaged over the defect's orientations, multiplied by the concentration, and added to the phonon's other rates. A rate that is given for a frequency is a weighted mean over the phonons within about 12% of it, each scaled to it as the fourth power (or within about 20% and as the square, for the pure crystal's). So near a sharp resonance it can be far from the rate at that very frequency. Mass and bonds interfere, so their separate parts don't add up to the whole. A resonance here is a frequency at which one scattering channel's phase shift rises through an odd multiple of π/2, where that channel scatters as strongly as it can. It may be sharp or very broad, and is counted only if the shift goes on by at least 0.1π before it falls back. The shifts are found with the crystal's spectrum smoothed over about 0.2% of its highest frequency, so a resonance that needs a sharper feature of that spectrum, such as a flat band's edge, isn't counted. In 200 tests on coarser grids of frequencies and wavevectors, 96% gave the same result within 3%. In the others the lowest resonance moved by up to 60%, or was found on only one grid.", "The pure crystal was relaxed in each method, at 0 K and with no thermal expansion. HSE06's was relaxed in r²SCAN with the hybrid's change in the forces and stress added, as found in a supercell of 64 atoms.", "Its harmonic force constants come from moving each atom by ±0.02 Å, in r²SCAN in a supercell of 216 atoms. HSE06's and PBEsol's are those, plus the method's own difference from r²SCAN in 64 atoms. Each supercell has one k-point, away from Γ, and a cutoff of 420 eV. The host's Ge has its d shell in the PAW core. The dipoles' long-range part has VASP's Born charges in PBEsol, and the electronic permittivity in r²SCAN from our DFT code.", "Its third- and fourth-order constants were fitted to the forces in small, randomly shaken supercells, in r²SCAN and in PBEsol. HSE06 has no fit of its own. It takes r²SCAN's, with the third order multiplied by 1.01, the ratio of the two methods' cubic forces in one shaken supercell.", "The conductivity is the lattice's alone, with three-phonon, four-phonon and natural isotope scattering, and is a mean over directions unless one is named. Relaxation times were summed over a mesh of 29,791 wavevectors, except in the three lowest branches, which our own script summed over 6,000 distinct ones that crowd towards Γ. There the three- and four-phonon rates are interpolated, with the three-phonon ones near Γ calculated on meshes two and four times as fine. For longer waves than were calculated, both are taken to fall as the square of the frequency. What the full solution of the Boltzmann equation adds to the relaxation times' result was taken from a mesh of 9,261 wavevectors, and the tunnelling between branches was added."], "known_error": "This method missed our pass mark against measurements at 300 K. For 11 impurities that give few free carriers, r²SCAN's added thermal resistivity is typically off by a factor of 1.6, either way, where the mark was 1.5. The worst three are off by 2.5 to 3, and the conductivity itself typically by 22%. Of 21 pairs of their samples that differ clearly, 15 are in the right order. A twelfth impurity gave no result. It's much worse for dopants that give free carriers. For five in Si, 3C-SiC and GaN, the measured added resistivity is typically four times r²SCAN's, and can be far more, probably because the carriers' own scattering is left out. So these values aren't those of a crystal with that many free carriers. The change in the force constants is cut off beyond the nearest atoms, in every method alike. Against r²SCAN's own forces for a frozen sound wave, on ten dopants, that put the bonds' part of the scattering off by about 10% in the middle of the acoustic band, and by a typical factor of 1.5 (2.7 at worst) at the lowest frequencies tested, either way. Against published calculations of 12 defects, r²SCAN's added resistivity is within 40% for nine. For three shallow dopants it's about two to four times smaller than theirs, which we haven't explained."}, "results": {"r²SCAN": {"mean_conductivity_at_300_K_without_free_carriers_W_per_m_K": {"pure": 128, "1e17 per cm³": 128, "1e18 per cm³": 127, "1e19 per cm³": 121, "1e20 per cm³": 91.3, "1e21 per cm³": 42.7}, "defects_per_cm3_that_lower_it_by": {"a tenth": 2.2e+19, "half": 3.5e+20}, "with_1e20_defects_per_cm3": {"fall_at_300_K_percent": 29, "added_thermal_resistivity_at_300_K_m_K_per_kW": 3.1, "conductivity_at_300_K_with_part_of_the_scattering_W_per_m_K": {"the change of mass alone": 96.1, "the change of the bonds alone": 116}, "other_conductivities_W_per_m_K": {"at 200 K": {"pure": 194, "with_defects": 134}, "at 400 K": {"pure": 95.0, "with_defects": 70.5}, "at 600 K": {"pure": 61.1, "with_defects": 48.5}, "with boundaries that limit free paths to 20 nm, at 300 K": {"pure": 10.5, "with_defects": 8.8}, "with boundaries that limit free paths to 100 nm, at 300 K": {"pure": 29.5, "with_defects": 21.1}, "with boundaries that limit free paths to 1000 nm, at 300 K": {"pure": 73.1, "with_defects": 48.8}}, "below_which_half_of_the_heat_is_carried_by_relaxation_times_at_300_K": {"frequency_THz": {"pure": 2.1}, "free_path_nm": {"pure": 780}}, "mean_scattering_rates_of_phonons_at_300_K_per_ns": {"0.5 THz": {"by_the_defects": 0.0035, "by_their_mass_alone": 0.0031, "by_their_bonds_alone": 0.00032, "in_the_pure_crystal": 0.74}, "1 THz": {"by_the_defects": 0.056, "by_their_mass_alone": 0.051, "by_their_bonds_alone": 0.0049, "in_the_pure_crystal": 1.9}, "1.5 THz": {"by_the_defects": 0.3, "by_their_mass_alone": 0.27, "by_their_bonds_alone": 0.027, "in_the_pure_crystal": 2.6}, "2 THz": {"by_the_defects": 1.1, "by_their_mass_alone": 0.98, "by_their_bonds_alone": 0.13, "in_the_pure_crystal": 4.0}, "3 THz": {"by_the_defects": 15, "by_their_mass_alone": 9.5, "by_their_bonds_alone": 5.6, "in_the_pure_crystal": 22}, "4 THz": {"by_the_defects": 53, "by_their_mass_alone": 37, "by_their_bonds_alone": 10, "in_the_pure_crystal": 33}}}, "lowest_resonance": "none up to 4.8 THz, below which over 90% of the pure crystal's heat is carried", "the_guest's_neighbours": [{"to": "4 Si", "distance_Å": 2.36, "stretching_constant_eV_per_Å2": 5.4}], "Ge's_neighbours_in_the_pure_crystal": [{"to": "4 Si", "distance_Å": 2.4, "stretching_constant_eV_per_Å2": 7.3}], "principal_stiffnesses_against_moving_that_atom_alone_eV_per_Å2": {"P": [11.8, 11.8, 11.8], "Ge in the pure crystal": [12.7, 12.7, 12.7]}}, "HSE06": {"mean_conductivity_at_300_K_without_free_carriers_W_per_m_K": {"pure": 133, "1e17 per cm³": 133, "1e18 per cm³": 133, "1e19 per cm³": 126, "1e20 per cm³": 94.4, "1e21 per cm³": 44.7}, "defects_per_cm3_that_lower_it_by": {"a tenth": 2.1e+19, "half": 3.4e+20}, "with_1e20_defects_per_cm3": {"fall_at_300_K_percent": 29, "added_thermal_resistivity_at_300_K_m_K_per_kW": 3.1, "conductivity_at_300_K_with_part_of_the_scattering_W_per_m_K": {"the change of mass alone": 99.9, "the change of the bonds alone": 120}, "other_conductivities_W_per_m_K": {"at 200 K": {"pure": 203, "with_defects": 139}, "at 400 K": {"pure": 99.5, "with_defects": 73.0}, "at 600 K": {"pure": 64.4, "with_defects": 50.5}, "with boundaries that limit free paths to 20 nm, at 300 K": {"pure": 10.7, "with_defects": 9.0}, "with boundaries that limit free paths to 100 nm, at 300 K": {"pure": 30.5, "with_defects": 21.5}, "with boundaries that limit free paths to 1000 nm, at 300 K": {"pure": 75.5, "with_defects": 49.6}}, "below_which_half_of_the_heat_is_carried_by_relaxation_times_at_300_K": {"frequency_THz": {"pure": 2.2}, "free_path_nm": {"pure": 810}}, "mean_scattering_rates_of_phonons_at_300_K_per_ns": {"0.5 THz": {"by_the_defects": 0.0034, "by_their_mass_alone": 0.0031, "by_their_bonds_alone": 0.00035, "in_the_pure_crystal": 0.68}, "1 THz": {"by_the_defects": 0.056, "by_their_mass_alone": 0.05, "by_their_bonds_alone": 0.0054, "in_the_pure_crystal": 1.9}, "1.5 THz": {"by_the_defects": 0.3, "by_their_mass_alone": 0.26, "by_their_bonds_alone": 0.03, "in_the_pure_crystal": 2.6}, "2 THz": {"by_the_defects": 1.1, "by_their_mass_alone": 0.94, "by_their_bonds_alone": 0.15, "in_the_pure_crystal": 3.8}, "3 THz": {"by_the_defects": 15, "by_their_mass_alone": 9.4, "by_their_bonds_alone": 6.0, "in_the_pure_crystal": 22}, "4 THz": {"by_the_defects": 54, "by_their_mass_alone": 37, "by_their_bonds_alone": 11, "in_the_pure_crystal": 30}}}, "lowest_resonance": {"frequency_THz": 4.8}, "the_guest's_neighbours": [{"to": "4 Si", "distance_Å": 2.36, "stretching_constant_eV_per_Å2": 5.8}], "Ge's_neighbours_in_the_pure_crystal": [{"to": "4 Si", "distance_Å": 2.4, "stretching_constant_eV_per_Å2": 7.7}], "principal_stiffnesses_against_moving_that_atom_alone_eV_per_Å2": {"P": [12.6, 12.6, 12.6], "Ge in the pure crystal": [13.1, 13.1, 13.1]}}, "PBEsol": {"mean_conductivity_at_300_K_without_free_carriers_W_per_m_K": {"pure": 107, "1e17 per cm³": 107, "1e18 per cm³": 107, "1e19 per cm³": 102, "1e20 per cm³": 78.6, "1e21 per cm³": 38.6}, "defects_per_cm3_that_lower_it_by": {"a tenth": 2.4e+19, "half": 4e+20}, "with_1e20_defects_per_cm3": {"fall_at_300_K_percent": 27, "added_thermal_resistivity_at_300_K_m_K_per_kW": 3.4, "conductivity_at_300_K_with_part_of_the_scattering_W_per_m_K": {"the change of mass alone": 83.2, "the change of the bonds alone": 97.4}, "other_conductivities_W_per_m_K": {"at 200 K": {"pure": 168, "with_defects": 118}, "at 400 K": {"pure": 77.5, "with_defects": 59.4}, "at 600 K": {"pure": 48.1, "with_defects": 39.6}, "with boundaries that limit free paths to 20 nm, at 300 K": {"pure": 9.7, "with_defects": 8.15}, "with boundaries that limit free paths to 100 nm, at 300 K": {"pure": 26.1, "with_defects": 18.8}, "with boundaries that limit free paths to 1000 nm, at 300 K": {"pure": 61.0, "with_defects": 41.6}}, "below_which_half_of_the_heat_is_carried_by_relaxation_times_at_300_K": {"frequency_THz": {"pure": 1.9}, "free_path_nm": {"pure": 840}}, "mean_scattering_rates_of_phonons_at_300_K_per_ns": {"0.5 THz": {"by_the_defects": 0.0044, "by_their_mass_alone": 0.0039, "by_their_bonds_alone": 0.00045, "in_the_pure_crystal": 0.9}, "1 THz": {"by_the_defects": 0.072, "by_their_mass_alone": 0.064, "by_their_bonds_alone": 0.0071, "in_the_pure_crystal": 2.1}, "1.5 THz": {"by_the_defects": 0.41, "by_their_mass_alone": 0.35, "by_their_bonds_alone": 0.046, "in_the_pure_crystal": 2.7}, "2 THz": {"by_the_defects": 2.0, "by_their_mass_alone": 1.5, "by_their_bonds_alone": 0.43, "in_the_pure_crystal": 7.5}, "3 THz": {"by_the_defects": 32, "by_their_mass_alone": 19, "by_their_bonds_alone": 17, "in_the_pure_crystal": 34}, "4 THz": {"by_the_defects": 57, "by_their_mass_alone": 44, "by_their_bonds_alone": 17, "in_the_pure_crystal": 35}}}, "lowest_resonance": {"frequency_THz": 4.4}, "the_guest's_neighbours": [{"to": "4 Si", "distance_Å": 2.36, "stretching_constant_eV_per_Å2": 5.4}], "Ge's_neighbours_in_the_pure_crystal": [{"to": "4 Si", "distance_Å": 2.41, "stretching_constant_eV_per_Å2": 7.2}], "principal_stiffnesses_against_moving_that_atom_alone_eV_per_Å2": {"P": [11.3, 11.3, 11.3], "Ge in the pure crystal": [12.0, 12.0, 12.0]}}}, "agreement": "At 300 K, 1e20 of these defects per cm³ lower the mean conductivity by 29% in r²SCAN, 29% in HSE06 and 27% in PBEsol. So the methods agree closely on the added resistivity, whose largest value is 1.10 times the smallest. Beside that of the Ge that it replaces, the guest's mean stiffness is 7% lower in r²SCAN, 4% lower in HSE06 and 6% lower in PBEsol. In every method the change of mass alone scatters more than that of the bonds. The lowest resonance is at 4.8 THz in HSE06 and 4.4 THz in PBEsol, but r²SCAN has none in the range that was searched.", "structure": {"host": {"cell_in_Å": {"r²SCAN": {"a": 5.553}, "HSE06": {"a": 5.546}, "PBEsol": {"a": 5.56}}, "sites_in_r²SCAN": [["Ge", "4a", 0.0, 0.0, 0.0], ["Si", "4c", 0.25, 0.25, 0.25]], "starting_structure": "a calculated one from the Materials Project"}, "the_guest's_place_in_r²SCAN_as_fractions_of_the_cell": [0.0, 0.0, 0.0], "nearby_atoms_in_r²SCAN_in_Å_from_the_guest_with_x_along_a_and_y_in_the_plane_of_a_and_b": [["P", 0.0, 0.0, 0.0], ["Si", 1.36, 1.36, 1.36], ["Si", -1.36, -1.36, 1.36], ["Si", -1.36, 1.36, -1.36], ["Si", 1.36, -1.36, -1.36], ["Ge", 2.77, 2.77, -0.02], ["Ge", -2.76, -2.76, -0.02], ["Ge", -2.76, -0.02, -2.76], ["Ge", 0.02, 2.77, -2.77], ["Ge", 2.77, -0.02, 2.76], ["Ge", 0.02, -2.76, 2.76], ["Ge", 2.77, -2.76, 0.02], ["Ge", -0.02, -2.76, -2.76], ["Ge", 2.77, 0.02, -2.77], ["Ge", -2.76, 2.77, 0.02], ["Ge", -2.76, 0.02, 2.76], ["Ge", -0.02, 2.77, 2.76]]}, "notes": {"on all the methods": ["These values are for this defect alone, spread at random, with no clusters or precipitates. The higher concentrations may be far more than the crystal can dissolve.", "A charged defect comes with free carriers or with other defects that balance its charge, and their own scattering is left out, as is any heat that carriers conduct. For a shallow dopant, the free carriers can scatter more than the dopant does.", "Spin–orbit coupling is left out.", "In r²SCAN, the added resistivity at 1e20 per cm³ changes by 0.89% without the finest mesh of wavevectors, by relaxation times, and by 2.7% if the second neighbours' own force constants come from the strain alone.", "The real material's atoms are disordered, which scatters phonons strongly. This ordered model conducts much better, so a defect lowers its conductivity by a larger share.", "The pure crystal's own force constants and scattering rates were calculated once beforehand, in 105 core-hours, which the runs below leave out.", "VASP prints its BRMIX warning once in a charged cell's first, rough run, since that starts from neutral atoms' density. That one is harmless."]}, "run_times": ["r²SCAN relaxation in VASP, 2 runs (64 to 216 atoms): 279 to 736 s each on 32 vCPUs (AMD EPYC, Intel Xeon).", "r²SCAN relaxation in VASP (64 atoms): 58 s on 16 vCPUs (AMD EPYC).", "r²SCAN force constants in VASP (64 atoms): 593 s on 16 vCPUs (AMD EPYC).", "the change in the force constants, and the supercell's stability, 4 runs: 2 to 3 s each on 4 vCPUs (AMD EPYC).", "r²SCAN force constants in VASP, 2 runs (216 atoms): 1,179 to 1,294 s each on 32 vCPUs (AMD EPYC).", "the T-matrix, and the Boltzmann equation in phono3py, 3 runs: 310 to 317 s each on 16 vCPUs (AMD EPYC, Intel Xeon).", "the scattering's phase shifts, for any resonances, 3 runs: 61 to 85 s each on 16 vCPUs (AMD EPYC).", "HSE06 relaxation in VASP (64 atoms): 174 s on 16 vCPUs (Intel Xeon).", "HSE06 force constants in VASP (64 atoms): 911 s on 16 vCPUs (AMD EPYC).", "PBEsol relaxation in VASP (64 atoms): 36 s on 16 vCPUs (AMD EPYC).", "PBEsol force constants in VASP (64 atoms): 121 s on 16 vCPUs (Intel Xeon)."]}